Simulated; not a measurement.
{"formula": "Ag8SeS2", "space_group": "C2/m", "property": "band gap", "method": {"name": "HSE06, without phonons or spin–orbit coupling", "program": "dft", "known_error": "In our tests HSE06 closed several narrow gaps, of up to 0.3 eV, and an optical one of 0.75 eV. A zero can also be false where the real crystal has a lower symmetry."}, "notes": ["The calculation keeps the crystal's symmetry, so it could miss a gap that needs orbitals or charges to order, or atoms to pair."], "caution": "The crystal's structure or ground state is in some doubt; see the notes after the results.", "values": {"band_gap_eV": 0.0}, "structure": {"cell": {"a": 13.573, "b": 4.64, "c": 7.808, "beta": 117.97}, "sites": [["Ag", "4i", 0.1253, 0, 0.5698], ["Ag", "4i", 0.1926, 0, 0.9932], ["Ag", "4i", 0.3599, 0, 0.8391], ["Ag", "4i", 0.4272, 0, 0.2368], ["Se", "2a", 0, 0, 0], ["S", "4i", 0.3648, 0, 0.5175]], "relaxed_in": "r²SCAN", "starting_structure": "a calculated one from the Alexandria database"}, "ground_state": {"method": "r²SCAN", "program": "dft", "energy_above_hull_meV_per_atom": 85, "band_gap_eV": 0.0, "magnetic_order": "none"}, "notes_on_the_results": {"notes": ["The remaining notes are on the crystal's structure and ground state.", "Started from a learned potential's guess instead, DFT relaxes the crystal into another form, with space group C2/m and 18.98 Å³ per atom, which is 16 meV per atom lower, and which the energy above the hull doesn't count."]}, "run_times": {"this_property": ["HSE06 single point with band energies (11 atoms, 72 k-points, bands at 8 k-points): 68 s on 16 vCPUs (Intel Xeon).", "HSE06 single point (11 atoms, 72 k-points): 66 s on 16 vCPUs (Intel Xeon).", "Together these used 36 vCPU-minutes."]}}